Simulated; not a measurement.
{"formula": "Fe2Co13", "space_group": "P-1", "property": "electric field gradients and quadrupole couplings", "method": {"name": "r²SCAN", "program": "dft", "known_error": "In our tests on 74 crystals, none a known magnet or with a U, 83 quadrupole couplings lay typically 10% from the measured ones, but small ones can be far off, and in four salts with nearly degenerate d orbitals Fe's Mössbauer splittings were mostly 1.6 to 3 times too large."}, "notes": ["The gradients are for atoms at rest. Vzz is the tensor's principal value of largest size. A coupling is the size of eQVzz/h, for the isotope's tabulated quadrupole moment Q (Stone, IAEA, INDC(NDS)-0833, 2021). A site's number counts its element's sites in the structure's order.", "The gradients are those of the magnetic state, whose order, uneven filling of the orbitals or slight distortion can give a site a gradient or an asymmetry that the structure's symmetry forbids. Where it makes a site's atoms differ, the largest is given. An NQR line leaves out the hyperfine field of that order, which would split it.", "The remaining notes are on the crystal's structure and ground state.", "r²SCAN puts the magnetic metals Cr, Fe and Co too low in energy beside many of their compounds, so one that has been made can seem unstable, most of all where that element is among its competing phases.", "r²SCAN can give a metal moments that are too large, or that the real one lacks, and can choose the wrong order."], "caution": "Some of these results are doubtful; see the notes after them.", "structure": {"cell": {"a": 4.302, "b": 5.57, "c": 7.488, "alpha": 102.77, "beta": 106.33, "gamma": 97.58}, "sites": [["Fe", "2i", 0.4003, 0.7958, 0.5344], ["Co", "1a", 0, 0, 0], ["Co", "2i", 0.0092, 0.0028, 0.6702], ["Co", "2i", 0.1895, 0.3967, 0.2624], ["Co", "2i", 0.2018, 0.401, 0.9335], ["Co", "2i", 0.2051, 0.4005, 0.6035], ["Co", "2i", 0.3947, 0.7973, 0.1952], ["Co", "2i", 0.4043, 0.8002, 0.8699]], "relaxed_in": "r²SCAN", "starting_structure": "a calculated one from the Alexandria database"}, "values": {"sites": {"Fe": {"Vzz_1e21_V_per_m2": 0.71, "asymmetry": 0.4}, "Co1": {"Vzz_1e21_V_per_m2": 0.65, "asymmetry": 0.06, "Vzz_axis": "at 22° to its shortest bond (to Co)", "isotope": "59Co", "quadrupole_coupling_size_MHz": 6.62, "highest_NQR_line_MHz": 1.42}, "Co2": {"Vzz_1e21_V_per_m2": -1.38, "asymmetry": 0.76, "Vzz_axis": "at 88° to its shortest bond (to Co)", "isotope": "59Co", "quadrupole_coupling_size_MHz": 14.0, "highest_NQR_line_MHz": 2.81}, "Co3": {"Vzz_1e21_V_per_m2": 1.39, "asymmetry": 0.3, "Vzz_axis": "at 53° to its shortest bond (to Co)", "isotope": "59Co", "quadrupole_coupling_size_MHz": 14.1, "highest_NQR_line_MHz": 3.0}, "Co4": {"Vzz_1e21_V_per_m2": -0.39, "asymmetry": 0.97, "Vzz_axis": "at 40° to its shortest bond (to Co)", "isotope": "59Co", "quadrupole_coupling_size_MHz": 3.96, "highest_NQR_line_MHz": 0.763}, "Co5": {"Vzz_1e21_V_per_m2": -1.29, "asymmetry": 0.33, "Vzz_axis": "towards a neighbouring Co", "isotope": "59Co", "quadrupole_coupling_size_MHz": 13.1, "highest_NQR_line_MHz": 2.78}, "Co6": {"Vzz_1e21_V_per_m2": -0.76, "asymmetry": 0.42, "Vzz_axis": "at 47° to its shortest bond (to Co)", "isotope": "59Co", "quadrupole_coupling_size_MHz": 7.68, "highest_NQR_line_MHz": 1.62}, "Co7": {"Vzz_1e21_V_per_m2": 0.53, "asymmetry": 0.68, "Vzz_axis": "at 81° to its shortest bond (to Co)", "isotope": "59Co", "quadrupole_coupling_size_MHz": 5.35, "highest_NQR_line_MHz": 1.09}}}, "ground_state": {"method": "r²SCAN", "program": "dft", "energy_above_hull_meV_per_atom": 54, "magnetic_order": "ferromagnetic"}, "notes_on_the_results": {"notes": ["At Co4, a coarser mesh of k-points changes the gradient by 7%.", "At Co7, a coarser mesh of k-points changes the gradient by 6%.", "By Löwdin's projections, Co2's d orbitals hold 7.76 electrons, and dxy + dx²−y² − (dxz + dyz)/2 − dz² is −0.05, with z along the axis of Vzz; Co3's d orbitals hold 7.76 electrons, and dxy + dx²−y² − (dxz + dyz)/2 − dz² is +0.05, with z along the axis of Vzz; Co5's d orbitals hold 7.77 electrons, and dxy + dx²−y² − (dxz + dyz)/2 − dz² is −0.05, with z along the axis of Vzz. These counts move charge from anions to cations, so they compare only between sites with like neighbours, and to about 0.03 electron. A positive imbalance makes Vzz more positive, but uneven p orbitals, which aren't counted, often outweigh it.", "At Fe, a coarser mesh of k-points may change the gradient by up to a quarter, or by 0.04 × 10²¹ V/m² where it is small.", "Where the asymmetry is near 1, Vzz's sign and axis say little."]}, "run_times": {"this_property": ["r²SCAN single point with electric field gradients, 2 runs (15 atoms, spin-polarised): 2.9 min (576 k-points) and 5.6 min (1,200 k-points) on 16 vCPUs (AMD EPYC).", "r²SCAN single point (15 atoms, 576 k-points, spin-polarised): 4.0 min on 16 vCPUs (AMD EPYC).", "Together these used 3.3 vCPU-hours."]}}